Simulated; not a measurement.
{"formula": "Zn4Te3Se", "space_group": "P-43m", "property": "point defect", "of": {"defect": "Li on Zn's site"}, "method": {"name": "DD-RSH-CAM supercell at one k-point, with the atoms held where r²SCAN+rVV10 left them after a search in PBEsol, and corrected for its size", "program": "VASP 6.6.1, with our DFT code for the band gap and the permittivities, and pydefect 0.10.1 for the correction", "known_error": "Four deep acceptors' levels were 0.4 to 1.2 eV deeper than measured."}, "notes": ["Charges from +1 to −1 were calculated, in a supercell of 48 atoms whose images lie 10.3 Å apart. There, at one mean-value k-point, away from Γ, VASP relaxed six defect structures with PBEsol, and then, with r²SCAN+rVV10, the best at each charge that the defect held. A relaxation stops, often at its first step in the second functional, once it is predicted to gain under 4 meV more in the first or 8 meV in the second, and that gain is counted. One that runs out of steps may have up to 50 meV left. The size correction (after Kumagai and Oba) uses a static permittivity of 10.2.", "Only the nearest neighbours are listed, so longer bonds may be left out.", "The remaining notes are on the crystal's structure and ground state.", "The gap in r²SCAN+rVV10 is typically 20 to 30% too narrow, by our tests.", "With spin–orbit coupling a gap in r²SCAN+rVV10 is usually too narrow, so it needn't be nearer the real one than the gap without."], "values": {"host_band_gap_eV": 2.53, "stable_charges": [0, -1], "transition_levels": [{"charges": "0/-1", "above_valence_band_eV": 0.08, "below_conduction_band_eV": 2.45}]}, "structure": {"cell": {"a": 5.974}, "sites": [["Zn", "4e", 0.2406, 0.2406, 0.2406], ["Te", "3c", 0, 0.5, 0.5], ["Se", "1a", 0, 0, 0]], "relaxed_in": "r²SCAN+rVV10", "starting_structure": "an ordered model of a disordered alloy, made by putting other elements into a structure from the Materials Project or the Crystallography Open Database and relaxing it with the learned potential PET-OMat"}, "ground_state": {"method": "r²SCAN+rVV10", "program": "our DFT code", "energy_above_hull_meV_per_atom": 18, "magnetic_order": "none"}, "notes_on_the_results": {"notes": ["VASP then ran DD-RSH-CAM on three of the defect's structures and on the perfect cell, with the atoms held. Those are the states that were stable in r²SCAN or might become so, and the hybrid hasn't tested any other charge. The valence-band top is the perfect cell's highest level, moved by r²SCAN's step from its k-point to the true top, and the gap of 2.5 eV is DD-RSH-CAM's by our DFT code. These values leave out spin–orbit coupling, which narrows the ground state's gap by 0.24 eV. DD-RSH-CAM's share of exact exchange falls from 100% at short range to 13% at long range, which is the inverse of the crystal's electronic permittivity, and is half way between at 0.4 Å.", "As the Fermi level rises through the gap, the defect's charge goes from 0 to −1. (0/−1) lies 0.08 eV above the valence-band top and 2.45 eV below the conduction-band bottom. No positive state was found to be stable in the gap.", "Counting from the valence-band top, the study from r²SCAN+rVV10's energies, in HSE06's gap of 2.1 eV, has (0/−1) shallow, about 0.08 eV from the valence-band top by a hydrogen-like model.", "At a charge of −1, it has 1 Se at 2.49 Å and 3 Te at 2.66 Å, where Zn had 1 Se at 2.49 Å and 3 Te at 2.62 Å. At a charge of 0, with one unpaired electron and 45% of the atoms' spin on one Te, it has 1 Se at 2.44 Å and 3 Te at 2.64 to 2.82 Å, where Zn had 1 Se at 2.49 Å and 3 Te at 2.62 Å."]}, "run_times": {"this_property": ["Our DFT code, r²SCAN DFPT permittivity and Born charges with their ground state (8 atoms, 5×5×5 k-mesh, 5×5×5 k-mesh for the density and further k-points of its own for the field's response): 55 s on 4 vCPUs (AMD EPYC).", "Our DFT code, RPA@r²SCAN dielectric matrix at one q-point with its ground state (8 atoms, 4 k-points, 890 empty bands, 150 eV screening cutoff): 13 s on 16 vCPUs (AMD EPYC).", "Our DFT code, DD-RSH-CAM single point (8 atoms, 54 k-points): 23 s on 16 vCPUs (AMD EPYC).", "Our DFT code, DD-RSH-CAM's screened stand-in single point with band energies (8 atoms, 54 k-points, bands at 1 k-point): 30 s on 16 vCPUs (AMD EPYC).", "Our DFT code, r²SCAN single point, 2 runs (8 atoms): 5 s (54 k-points) and 8 s (256 k-points) on 4 vCPUs (AMD EPYC 9R45).", "Our DFT code, r²SCAN single point with band energies, 3 runs (8 atoms): from 6 s (5×5×5 k-mesh, bands at 4 k-points) to 14 s (54 k-points, bands at 19 k-points) on 4 vCPUs, summing to 33 s.", "Our DFT code, HSE06 single point with band energies (8 atoms, 54 k-points, bands at 1 k-point): 15 s on 16 vCPUs (AMD EPYC).", "Our DFT code, r²SCAN DFPT Γ-point phonons, permittivity and Born charges with their ground state (8 atoms, 5×5×5 k-mesh, 5×5×5 k-mesh for the density and further k-points of its own for the field's response): 30 s on 16 vCPUs (AMD EPYC).", "pydefect, finite-size charge corrections, 10 runs: 2 s each on 4 vCPUs (Intel Xeon), summing to 20 s.", "Its runs, timed or not, include those on the perfect crystal, and the semilocal search for the defect's structures."]}}